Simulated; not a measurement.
{"formula": "La9In4C", "space_group": "I4/m", "property": "magnetic ground state among collinear orders", "method": {"name": "r²SCAN", "program": "dft", "known_error": "On metals with no moment on V to Ni or in an f shell in our tests, it told rightly whether a magnet has a net moment or is an antiferromagnet in 4 of 7, gave moments to 7 of 18 that have no magnetic order, and made weak magnets' moments several times too large. Its competing phases and elements may have used any of our builds. Put on one zero, their energies agreed within 0.13 meV per atom in nine of ten, but about one magnetic run in fifty ended in another state."}, "notes": ["The moments are spins alone, and a site's is that within a sphere whose radius is about 0.4 of its atom's shortest bond.", "A label such as La2 counts that element's sites, in the structure's order.", "r²SCAN can give a metal moments that are too large, or that the real one lacks, and can choose the wrong order."], "caution": "Some of these results are doubtful; see the notes after them.", "values": {"magnetic_order": "antiferromagnetic", "kind_of_order_is_decided_in_this_method": false, "net_moment_μB_per_formula_unit": 0.0, "site_moments_μB": {"La2": [0.16, -0.16]}, "list_of_orders": [{"order": "parallel spins", "energy_meV_per_magnetic_atom": 0}, {"order": "the ground state's order (spins opposed in none of the La2–La2 pairs at 5.46 Å and all at 5.78 Å)", "energy_meV_per_magnetic_atom": 0.7}, {"order": "spins opposed in all of the La2–La2 pairs at 5.46 Å and half at 5.78 Å (0.2 μB on only half of the La)", "energy_meV_per_magnetic_atom": 3.6}, {"order": "no moments", "energy_meV_per_magnetic_atom": 29}]}, "structure": {"cell": {"a": 12.902, "c": 5.465}, "sites": [["La", "2a", 0, 0, 0], ["La", "8h", 0.0979, 0.376, 0], ["La", "8h", 0.3263, 0.5996, 0], ["In", "8h", 0.1106, 0.7619, 0], ["C", "2b", 0, 0, 0.5]], "relaxed_in": "r²SCAN", "starting_structure": "a calculated one, made by putting other elements into a structure from the Materials Project or the Crystallography Open Database and relaxing it with the learned potential PET-OMat"}, "ground_state": {"method": "r²SCAN", "program": "dft", "energy_above_hull_meV_per_atom": 18}, "notes_on_the_results": {"notes": ["By their coarse meshes of k-points, the list's energies can be several meV off.", "The magnetic order is undecided, since the lowest states are too close to rank with confidence. One of them has a net moment of 2.0 μB per formula unit, and the values are for another. Spins are parallel out to 5.46 Å, and opposed in all of the La2–La2 pairs at 5.78 Å and in none at 6.82 Å. The spins form (100) layers 2.9 to 3.6 Å apart, two up and two down.", "This is the lowest state found from ten collinear starts. The list's distances and energies, per magnetic atom, are from rougher runs with fewer k-points, on the structure relaxed from parallel spins. With the full k-points, and relaxed only where that promised a gain, this state lies 1.3 meV per magnetic atom below parallel spins. Relaxing this order promised next to no gain, so its structure is the one to which the parallel start relaxed. The atoms that count as magnetic here are 4/9 of the La."]}}